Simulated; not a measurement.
{"formula": "MgIr2Cu", "space_group": "C2/m", "property": "relaxed structure and formation energy", "method": {"name": "r²SCAN", "program": "our DFT code", "known_error": "On alloys and other crystals with few anions or none in our tests, it missed measured formation enthalpies by 0.05 eV per atom and volumes by 1.5% on average. Its competing phases and elements may have used any of our builds. Put on one zero, their energies agreed within 0.13 meV per atom in nine of ten, but about one magnetic run in fifty ended in another state."}, "notes": ["A learned potential took the relaxation's first steps, and DFT finished it. No distortion of lower symmetry was looked for, except any that an order of spins or orbitals brings, so the crystal may be unstable against one.", "The values with spin–orbit coupling rest on a further run, with no atom moved. All the others leave it out. In our tests on six compounds, our DFT code and VASP differed by 0.01 eV per atom on average in the coupling's effect on the formation energy.", "The hull is built from a list of measured and predicted phases of these elements, in the same method. Most of those were relaxed by a learned potential and then loosely by DFT, which in a few left the potential's cell as it was.", "In our tests the cohesive energies of 22 transition metals missed by 0.4 eV per atom on average, and a compound carries its elements' errors in proportion.", "The states at the Fermi level are averaged over about 0.1 eV.", "The formation energy is relative to hcp Mg, fcc Ir and fcc Cu.", "Our list of phases has no other structure of this formula, so none was compared."], "caution": "Some of these results are doubtful; see the notes after them.", "structure": {"cell": {"a": 8.756, "b": 2.744, "c": 4.765, "beta": 100.75}, "sites": [["Mg", "2a", 0, 0, 0], ["Ir", "4i", 0.2452, 0, 0.7361], ["Cu", "2d", 0, 0.5, 0.5]], "relaxed_in": "r²SCAN", "before_relaxation": {"source": "a calculated one from the Alexandria database", "space_group": "C2/m", "cell": {"a": 8.885, "b": 2.761, "c": 4.79, "beta": 100.68}, "sites": [["Mg", "2a", 0, 0, 0], ["Ir", "4i", 0.2462, 0, 0.7374], ["Cu", "2d", 0, 0.5, 0.5]]}}, "values": {"formation_energy_eV_per_atom": -0.129, "energy_above_hull_meV_per_atom": 122, "cohesive_energy_eV_per_atom": 5.09, "band_gap_eV": 0.0, "states_at_fermi_level_per_eV_per_atom": 0.74, "unenhanced_sommerfeld_coefficient_mJ_per_K2_per_mol_of_atoms": 1.75, "density_g_per_cm3": 13.95, "volume_Å3_per_atom": 14.06, "magnetic_order": "none", "formation_energy_with_spin_orbit_eV_per_atom": -0.145, "band_gap_with_spin_orbit_eV": 0.0, "states_at_fermi_level_with_spin_orbit_per_eV_per_atom": 0.5, "dimensions_of_bonding": 3, "is_polar": false, "nearest_neighbours_Å": {"Ir–Cu": 2.62, "Mg–Ir": 2.68}, "neighbours": {"Mg": "6 Ir (2 at 2.68 and 4 at 2.72 Å), 2 Mg at 2.74 Å and 4 Cu at 2.75 Å [cuboctahedron]", "Ir": "3 Cu (2 at 2.62 and 1 at 2.68 Å), 6 Ir (2 at 2.65, 2 at 2.74 and 2 at 2.85 Å) and 3 Mg (1 at 2.68 and 2 at 2.72 Å) [cuboctahedron]", "Cu": "6 Ir (4 at 2.62 and 2 at 2.68 Å), 2 Cu at 2.74 Å and 4 Mg at 2.75 Å [cuboctahedron]"}, "lowest_mixture_of_other_formulas": [{"formula": "Mg2Ir3", "space_group": "C2/m", "share_of_atoms": 0.417, "formation_energy_eV_per_atom": -0.377, "structure_is_from": "the Materials Project"}, {"formula": "MgIr3", "space_group": "Imm2", "share_of_atoms": 0.333, "formation_energy_eV_per_atom": -0.28, "structure_is_by_analogy": true}, {"formula": "Cu", "share_of_atoms": 0.25}], "energy_above_that_mixture_meV_per_atom": 122}, "notes_on_the_results": {"notes": ["No lower state came from starting with parallel or opposed spins.", "Spin–orbit coupling's change in the states at the Fermi level is so large that it may come from a sharp peak in the density of states, and is then unreliable."]}, "run_times": {"relaxation_and_ground_state": ["The learned potential PET-MAD, first guess at the structure, which DFT may not use (4 atoms): 11 s on 4 vCPUs (AMD EPYC).", "Our DFT code, r²SCAN single point, 10 runs: from 11 s (4 atoms, 160 k-points, spin-polarised) to 41 s (8 atoms, 324 k-points, spin-polarised, light settings) on 4 vCPUs, summing to 3.6 min.", "Our DFT code, r²SCAN single point (8 atoms, 320 k-points, spin-polarised, light settings): 12 s on 16 vCPUs (Intel Xeon).", "Our DFT code, r²SCAN relaxation, 2 runs (4 atoms): 9 s (756 k-points, 5 steps) and 35 s (3,960 k-points, 7 steps) on 16 vCPUs (Intel Xeon).", "Our DFT code, r²SCAN single point with band energies (4 atoms, 784 k-points, bands at 914 k-points): 10 s on 16 vCPUs (Intel Xeon).", "Our DFT code, r²SCAN single point with density of states (4 atoms, 2,940 k-points): 18 s on 16 vCPUs (Intel Xeon).", "Our DFT code, r²SCAN+SOC single point with density of states (4 atoms, 2,940 k-points): 42 s on 16 vCPUs (Intel Xeon).", "Together these used 49 vCPU-minutes."]}}